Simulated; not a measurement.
{"material": "amorphous Si₀.₆Zr₀.₄O₂ on 4H-SiC", "family": "amorphous insulators on GaN and silicon carbide", "design": {"channel": "4H-SiC", "host": "Si", "guest": "Zr", "share": 0.4, "nitrogen": 0}, "what": "one periodic stack of amorphous Si₀.₆Zr₀.₄O₂ and 4H-SiC(0001), with two interfaces", "formula": "Zr14C120H24O82Si141", "method": "Quenched from the melt with the learned potential PET-MAD, and partly relaxed in r²SCAN with the channel's inner planes held. The barriers use this stack's line-up, HSE06 edges for the channel, and dielectric-dependent PBE0 edges for the vibrating glass. The channel is two mirrored halves, whose backs are capped with hydrogen and face each other across a gap.", "check_against_measurements": {"summary": "Barriers for holes were compared with 18 photoemission values from three groups, mostly of simple oxides on GaN. A change of insulator within one group's values was 0.63 eV off, against 1.03 eV for predicting no change, but among the metal oxides alone it was hardly better than predicting no change. Barriers for electrons failed the same check (1.6 eV off, no better than no change), and oxynitrides, the interface's own dipole and the other properties are unchecked.", "properties": {"barrier for holes": {"bar": "missed, with an error in a change of 0.63 eV, where 0.5 was allowed and predicting no change gives 1.03", "least_change_taken_as_resolved": "0.65 eV"}}, "failed": {"barrier for electrons": "an error in a change of 1.63 eV, against a bar of 0.50 and 1.60 for predicting no change"}}, "known_limit": "Against 12 measured cases on GaN and SiC, ten of this method's conduction edges were within about 0.8 eV, as often high as low. MgO's was about 3 eV too low, and that of an oxide of Al and Ti 1.5 eV too high. So a change in the barrier for electrons between insulators was no better than predicting none.", "caveats": ["By our own rule, a cell is partly crystallised if its cations' strongest Bragg peak is over half a perfect crystal's. Glassy ones have 0.15 to 0.4 of it, and some lie between.", "The hybrid's gaps of these glasses can miss those of real films by about 2 eV either way. Silica's is 9.9 eV against a measured 8.9 (Afanas'ev and Stesmans, 2000), and MgO's barriers on GaN are 2.3 eV for holes and 0.1 for electrons, against a measured 1.2 and 2.8 (Supardan and colleagues, 2019)."], "against_photoemission": "This very pair wasn't compared. In the check's SiO₂ on 4H-SiC, the insulator's conduction edge over the channel's valence edge is 0.13 eV above one group's measured value, and the barrier for holes is 0.88 eV above one group's measured value. This design may miss by another amount.", "quench_ps": 13.8, "partly_crystallised": false, "strongest_bragg_peak_of_the_cations": 0.181, "barriers_ev": {"electrons": 2.038, "holes": 2.573}, "r2scan_gap_at_one_k_point_ev": 2.822, "largest_force_left_ev_angstrom": 0.072, "structure_from_learned_potential": {"lattice_angstrom": [[9.228, 5.328, 0.0], [-9.228, 5.328, 0.0], [0.0, 0.0, 47.135]], "sites_fractional": [["Si", 0.0067, 0.5052, 0.5816], ["Si", 0.1725, 0.8353, 0.5829], ["Si", 0.0007, 0.0052, 0.5823], ["Si", 0.1661, 0.3378, 0.5827], ["Si", 0.3397, 0.6696, 0.5781], ["Si", 0.3345, 0.1714, 0.5817], ["Si", 0.5045, 0.504, 0.5822], ["Si", 0.6723, 0.8388, 0.5802], ["Si", 0.5026, 0.0017, 0.5819], ["Si", 0.6648, 0.3362, 0.5828], ["Si", 0.8343, 0.6684, 0.5817], ["Si", 0.8338, 0.1701, 0.5801], ["C", 0.1701, 0.6704, 0.5674], ["C", 0.3356, 0.0033, 0.569], ["C", 0.1664, 0.1705, 0.5692], ["C", 0.3349, 0.4987, 0.5681], ["C", 0.5067, 0.8388, 0.567], ["C", 0.5011, 0.3369, 0.5678], ["C", 0.6687, 0.6704, 0.568], ["C", 0.8364, 0.0041, 0.5671], ["C", 0.667, 0.17, 0.5688], ["C", 0.8363, 0.5018, 0.5693], ["C", 0.0044, 0.8376, 0.57], ["C", 0.0012, 0.3365, 0.5681], ["Si", 0.1666, 0.6674, 0.5278], ["Si", 0.3336, 0.0004, 0.5285], ["Si", 0.1664, 0.1675, 0.5285], ["Si", 0.3334, 0.4986, 0.5281], ["Si", 0.5016, 0.8348, 0.5274], ["Si", 0.5001, 0.334, 0.5282], ["Si", 0.6666, 0.667, 0.528], ["Si", 0.8339, 0.0005, 0.5275], ["Si", 0.6662, 0.1673, 0.5283], ["Si", 0.8336, 0.5, 0.5286], ["Si", 0.0011, 0.8344, 0.5288], ["Si", 0.0004, 0.3339, 0.528], ["C", 0.1667, 0.5, 0.5147], ["C", 0.3333, 0.8333, 0.5147], ["C", 0.1667, 1.0, 0.5147], ["C", 0.3333, 0.3333, 0.5147], ["C", 0.5, 0.6667, 0.5147], ["C", 0.5, 0.1667, 0.5147], ["C", 0.6667, 0.5, 0.5147], ["C", 0.8333, 0.8333, 0.5147], ["C", 0.6667, 1.0, 0.5147], ["C", 0.8333, 0.3333, 0.5147], ["C", 0.0, 0.6667, 0.5147], ["C", 0.0, 0.1667, 0.5147], ["Si", 0.1667, 0.5, 0.4746], ["Si", 0.3333, 0.8333, 0.4746], ["Si", 0.1667, 1.0, 0.4746], ["Si", 0.3333, 0.3333, 0.4746], ["Si", 0.5, 0.6667, 0.4746], ["Si", 0.5, 0.1667, 0.4746], ["Si", 0.6667, 0.5, 0.4746], ["Si", 0.8333, 0.8333, 0.4746], ["Si", 0.6667, 1.0, 0.4746], ["Si", 0.8333, 0.3333, 0.4746], ["Si", 0.0, 0.6667, 0.4746], ["Si", 0.0, 0.1667, 0.4746], ["C", 0.1667, 0.6667, 0.4612], ["C", 0.3333, 0.0, 0.4612], ["C", 0.1667, 0.1667, 0.4612], ["C", 0.3333, 0.5, 0.4612], ["C", 0.5, 0.8333, 0.4612], ["C", 0.5, 0.3333, 0.4612], ["C", 0.6667, 0.6667, 0.4612], ["C", 0.8333, 0.0, 0.4612], ["C", 0.6667, 0.1667, 0.4612], ["C", 0.8333, 0.5, 0.4612], ["C", 0.0, 0.8333, 0.4612], ["C", 0.0, 0.3333, 0.4612], ["Si", 0.1667, 0.6667, 0.4211], ["Si", 0.3333, 0.0, 0.4211], ["Si", 0.1667, 0.1667, 0.4211], ["Si", 0.3333, 0.5, 0.4211], ["Si", 0.5, 0.8333, 0.4211], ["Si", 0.5, 0.3333, 0.4211], ["Si", 0.6667, 0.6667, 0.4211], ["Si", 0.8333, 0.0, 0.4211], ["Si", 0.6667, 0.1667, 0.4211], ["Si", 0.8333, 0.5, 0.4211], ["Si", 0.0, 0.8333, 0.4211], ["Si", 0.0, 0.3333, 0.4211], ["C", 1.0, 0.5, 0.4079], ["C", 0.1667, 0.8333, 0.4079], ["C", 0.0, 0.0, 0.4079], ["C", 0.1667, 0.3333, 0.4079], ["C", 0.3333, 0.6667, 0.4079], ["C", 0.3333, 0.1667, 0.4079], ["C", 0.5, 0.5, 0.4079], ["C", 0.6667, 0.8333, 0.4079], ["C", 0.5, 1.0, 0.4079], ["C", 0.6667, 0.3333, 0.4079], ["C", 0.8333, 0.6667, 0.4079], ["C", 0.8333, 0.1667, 0.4079], ["Si", 1.0, 0.5, 0.3677], ["Si", 0.1667, 0.8333, 0.3677], ["Si", 0.0, 0.0, 0.3677], ["Si", 0.1667, 0.3333, 0.3677], ["Si", 0.3333, 0.6667, 0.3677], ["Si", 0.3333, 0.1667, 0.3677], ["Si", 0.5, 0.5, 0.3677], ["Si", 0.6667, 0.8333, 0.3677], ["Si", 0.5, 1.0, 0.3677], ["Si", 0.6667, 0.3333, 0.3677], ["Si", 0.8333, 0.6667, 0.3677], ["Si", 0.8333, 0.1667, 0.3677], ["C", 0.1667, 0.6667, 0.3543], ["C", 0.3333, 0.0, 0.3543], ["C", 0.1667, 0.1667, 0.3543], ["C", 0.3333, 0.5, 0.3543], ["C", 0.5, 0.8333, 0.3543], ["C", 0.5, 0.3333, 0.3543], ["C", 0.6667, 0.6667, 0.3543], ["C", 0.8333, 0.0, 0.3543], ["C", 0.6667, 0.1667, 0.3543], ["C", 0.8333, 0.5, 0.3543], ["C", 0.0, 0.8333, 0.3543], ["C", 0.0, 0.3333, 0.3543], ["H", 0.1667, 0.6667, 0.3316], ["H", 0.3333, 0.0, 0.3316], ["H", 0.1667, 0.1667, 0.3316], ["H", 0.3333, 0.5, 0.3316], ["H", 0.5, 0.8333, 0.3316], ["H", 0.5, 0.3333, 0.3316], ["H", 0.6667, 0.6667, 0.3316], ["H", 0.8333, 0.0, 0.3316], ["H", 0.6667, 0.1667, 0.3316], ["H", 0.8333, 0.5, 0.3316], ["H", 0.0, 0.8333, 0.3316], ["H", 0.0, 0.3333, 0.3316], ["Si", 0.0059, 0.5067, 0.999], ["Si", 0.1663, 0.8343, 0.0013], ["Si", 0.994, 0.9988, 0.9988], ["Si", 0.1712, 0.3376, 0.9986], ["Si", 0.3324, 0.6701, 0.0025], ["Si", 0.3303, 0.1657, 0.0016], ["Si", 0.4963, 0.5029, 0.9995], ["Si", 0.6662, 0.8367, 0.0011], ["Si", 0.4999, 0.0045, 0.001], ["Si", 0.6628, 0.3321, 0.0005], ["Si", 0.8308, 0.6711, 0.9987], ["Si", 0.8343, 0.173, 0.9998], ["C", 0.1656, 0.669, 0.0152], ["C", 0.3323, 0.0008, 0.0144], ["C", 0.1628, 0.1662, 0.012], ["C", 0.3328, 0.5024, 0.014], ["C", 0.5007, 0.8378, 0.0134], ["C", 0.4979, 0.3357, 0.0134], ["C", 0.6645, 0.6673, 0.0133], ["C", 0.8331, 0.0045, 0.0135], ["C", 0.667, 0.1694, 0.0142], ["C", 0.8331, 0.5021, 0.0107], ["C", 0.9984, 0.8349, 0.0129], ["C", 0.0041, 0.3385, 0.0121], ["Si", 0.166, 0.6666, 0.0543], ["Si", 0.3331, 1.0, 0.054], ["Si", 0.1653, 0.1663, 0.053], ["Si", 0.333, 0.5, 0.0537], ["Si", 0.5005, 0.8345, 0.0537], ["Si", 0.4998, 0.334, 0.0535], ["Si", 0.6662, 0.6664, 0.0534], ["Si", 0.8336, 0.001, 0.0534], ["Si", 0.6668, 0.167, 0.0538], ["Si", 0.8335, 0.5006, 0.0526], ["Si", 0.9994, 0.8336, 0.0532], ["Si", 0.0013, 0.3346, 0.0529], ["C", 0.1667, 0.5, 0.0667], ["C", 0.3333, 0.8333, 0.0667], ["C", 0.1667, 1.0, 0.0667], ["C", 0.3333, 0.3333, 0.0667], ["C", 0.5, 0.6667, 0.0667], ["C", 0.5, 0.1667, 0.0667], ["C", 0.6667, 0.5, 0.0667], ["C", 0.8333, 0.8333, 0.0667], ["C", 0.6667, 1.0, 0.0667], ["C", 0.8333, 0.3333, 0.0667], ["C", 0.0, 0.6667, 0.0667], ["C", 0.0, 0.1667, 0.0667], ["Si", 0.1667, 0.5, 0.1068], ["Si", 0.3333, 0.8333, 0.1068], ["Si", 0.1667, 1.0, 0.1068], ["Si", 0.3333, 0.3333, 0.1068], ["Si", 0.5, 0.6667, 0.1068], ["Si", 0.5, 0.1667, 0.1068], ["Si", 0.6667, 0.5, 0.1068], ["Si", 0.8333, 0.8333, 0.1068], ["Si", 0.6667, 1.0, 0.1068], ["Si", 0.8333, 0.3333, 0.1068], ["Si", 0.0, 0.6667, 0.1068], ["Si", 0.0, 0.1667, 0.1068], ["C", 0.1667, 0.6667, 0.1202], ["C", 0.3333, 0.0, 0.1202], ["C", 0.1667, 0.1667, 0.1202], ["C", 0.3333, 0.5, 0.1202], ["C", 0.5, 0.8333, 0.1202], ["C", 0.5, 0.3333, 0.1202], ["C", 0.6667, 0.6667, 0.1202], ["C", 0.8333, 0.0, 0.1202], ["C", 0.6667, 0.1667, 0.1202], ["C", 0.8333, 0.5, 0.1202], ["C", 0.0, 0.8333, 0.1202], ["C", 0.0, 0.3333, 0.1202], ["Si", 0.1667, 0.6667, 0.1603], ["Si", 0.3333, 0.0, 0.1603], ["Si", 0.1667, 0.1667, 0.1603], ["Si", 0.3333, 0.5, 0.1603], ["Si", 0.5, 0.8333, 0.1603], ["Si", 0.5, 0.3333, 0.1603], ["Si", 0.6667, 0.6667, 0.1603], ["Si", 0.8333, 0.0, 0.1603], ["Si", 0.6667, 0.1667, 0.1603], ["Si", 0.8333, 0.5, 0.1603], ["Si", 0.0, 0.8333, 0.1603], ["Si", 0.0, 0.3333, 0.1603], ["C", 1.0, 0.5, 0.1735], ["C", 0.1667, 0.8333, 0.1735], ["C", 0.0, 0.0, 0.1735], ["C", 0.1667, 0.3333, 0.1735], ["C", 0.3333, 0.6667, 0.1735], ["C", 0.3333, 0.1667, 0.1735], ["C", 0.5, 0.5, 0.1735], ["C", 0.6667, 0.8333, 0.1735], ["C", 0.5, 1.0, 0.1735], ["C", 0.6667, 0.3333, 0.1735], ["C", 0.8333, 0.6667, 0.1735], ["C", 0.8333, 0.1667, 0.1735], ["Si", 1.0, 0.5, 0.2137], ["Si", 0.1667, 0.8333, 0.2137], ["Si", 0.0, 0.0, 0.2137], ["Si", 0.1667, 0.3333, 0.2137], ["Si", 0.3333, 0.6667, 0.2137], ["Si", 0.3333, 0.1667, 0.2137], ["Si", 0.5, 0.5, 0.2137], ["Si", 0.6667, 0.8333, 0.2137], ["Si", 0.5, 1.0, 0.2137], ["Si", 0.6667, 0.3333, 0.2137], ["Si", 0.8333, 0.6667, 0.2137], ["Si", 0.8333, 0.1667, 0.2137], ["C", 0.1667, 0.6667, 0.2271], ["C", 0.3333, 0.0, 0.2271], ["C", 0.1667, 0.1667, 0.2271], ["C", 0.3333, 0.5, 0.2271], ["C", 0.5, 0.8333, 0.2271], ["C", 0.5, 0.3333, 0.2271], ["C", 0.6667, 0.6667, 0.2271], ["C", 0.8333, 0.0, 0.2271], ["C", 0.6667, 0.1667, 0.2271], ["C", 0.8333, 0.5, 0.2271], ["C", 0.0, 0.8333, 0.2271], ["C", 0.0, 0.3333, 0.2271], ["H", 0.1667, 0.6667, 0.2498], ["H", 0.3333, 0.0, 0.2498], ["H", 0.1667, 0.1667, 0.2498], ["H", 0.3333, 0.5, 0.2498], ["H", 0.5, 0.8333, 0.2498], ["H", 0.5, 0.3333, 0.2498], ["H", 0.6667, 0.6667, 0.2498], ["H", 0.8333, 0.0, 0.2498], ["H", 0.6667, 0.1667, 0.2498], ["H", 0.8333, 0.5, 0.2498], ["H", 0.0, 0.8333, 0.2498], ["H", 0.0, 0.3333, 0.2498], ["O", 0.1604, 0.7687, 0.8411], ["Zr", 0.4855, 0.3245, 0.6418], ["Zr", 0.8532, 0.5435, 0.8162], ["O", 0.6436, 0.8377, 0.8123], ["Zr", 0.7119, 0.6948, 0.6466], ["O", 0.4963, 0.9803, 0.6165], ["O", 0.4811, 0.203, 0.7635], ["O", 0.2313, 0.7145, 0.9207], ["O", 0.637, 0.3737, 0.8733], ["O", 0.5116, 0.0788, 0.7174], ["O", 0.1518, 0.3484, 0.618], ["Si", 0.9723, 0.4725, 0.6889], ["O", 0.6402, 0.5049, 0.6689], ["O", 0.6673, 0.3901, 0.8015], ["Zr", 0.2244, 0.2224, 0.7156], ["Si", 0.5263, 0.2315, 0.7968], ["Si", 0.7717, 0.3421, 0.8712], ["O", 0.8048, 0.4287, 0.6923], ["O", 0.835, 0.1923, 0.9659], ["Zr", 0.0386, 0.1358, 0.7869], ["O", 0.7152, 0.1795, 0.8597], ["O", 0.8408, 0.3567, 0.9029], ["O", 0.5255, 0.6874, 0.661], ["O", 0.3663, 0.3174, 0.9221], ["O", 0.3263, 0.0816, 0.8722], ["Si", 0.3775, 0.5559, 0.6741], ["O", 0.9954, 0.5524, 0.7896], ["O", 0.3214, 0.6778, 0.9682], ["O", 0.7274, 0.0375, 0.9137], ["O", 0.2459, 0.5655, 0.6562], ["O", 0.3552, 0.6763, 0.6118], ["O", 0.8072, 0.893, 0.7125], ["O", 0.9883, 0.3742, 0.6638], ["Si", 0.2868, 0.7238, 0.8441], ["O", 0.6779, 0.8373, 0.9667], ["O", 0.9799, 0.0164, 0.6173], ["O", 0.8235, 0.6942, 0.9642], ["O", 0.7232, 0.9033, 0.8668], ["O", 0.0084, 0.8245, 0.7236], ["O", 0.8076, 0.0102, 0.6631], ["Si", 0.8147, 0.834, 0.9513], ["O", 0.3824, 0.2197, 0.8129], ["Zr", 0.3483, 0.814, 0.6381], ["Si", 0.3378, 0.6658, 0.9044], ["Si", 0.409, 0.0574, 0.6903], ["O", 0.3497, 0.3902, 0.6747], ["O", 0.1972, 0.3446, 0.9642], ["O", 0.4391, 0.8744, 0.8452], ["Zr", 0.7385, 0.2041, 0.9304], ["O", 0.0634, 0.6439, 0.6829], ["O", 0.4985, 0.0274, 0.9661], ["O", 0.3487, 0.3551, 0.8548], ["Zr", 0.1808, 0.9633, 0.8441], ["O", 0.9052, 0.8003, 0.6666], ["O", 0.7424, 0.6203, 0.7193], ["Si", 0.3389, 0.4209, 0.9427], ["O", 0.3252, 0.8938, 0.6771], ["O", 0.365, 0.6168, 0.7049], ["O", 0.7457, 0.2832, 0.7459], ["O", 0.7799, 0.826, 0.9179], ["Si", 0.3543, 0.3581, 0.8206], ["O", 0.2555, 0.6024, 0.7555], ["Si", 0.8928, 0.2818, 0.7371], ["Zr", 0.6374, 0.015, 0.8324], ["O", 0.8226, 0.6684, 0.6157], ["O", 0.5614, 0.345, 0.7175], ["O", 0.1918, 0.828, 0.6178], ["O", 0.3318, 0.1829, 0.6161], ["O", 0.51, 0.7798, 0.9052], ["O", 0.3149, 0.5241, 0.9211], ["O", 0.008, 0.4243, 0.7193], ["Zr", 0.0826, 0.8379, 0.6859], ["O", 0.315, 0.4037, 0.738], ["O", 0.0049, 0.9143, 0.8642], ["O", 0.0319, 0.5104, 0.6163], ["O", 0.8902, 0.4628, 0.8501], ["O", 0.5239, 0.6694, 0.7526], ["O", 0.6435, 0.3315, 0.6169], ["Si", 0.6827, 0.8823, 0.9002], ["O", 0.7018, 0.8613, 0.6164], ["O", 0.0493, 0.1305, 0.6913], ["O", 0.0371, 0.5378, 0.9644], ["O", 0.9638, 0.9743, 0.9642], ["Si", 0.1859, 0.6852, 0.9534], ["O", 0.8701, 0.0793, 0.8158], ["Zr", 0.6292, 0.6864, 0.7882], ["O", 0.9783, 0.2836, 0.7662], ["Si", 0.3698, 0.5755, 0.7375], ["O", 0.6359, 0.3042, 0.9655], ["O", 0.5204, 0.5107, 0.617], ["O", 0.5247, 0.1721, 0.9205], ["Si", 0.1043, 0.4443, 0.6378], ["O", 0.2659, 0.6168, 0.8182], ["Si", 0.5805, 0.2261, 0.7362], ["Zr", 0.8604, 0.9003, 0.8357], ["O", 0.1091, 0.1191, 0.7492], ["O", 0.8008, 0.7013, 0.8191], ["O", 0.173, 0.8206, 0.9666], ["Si", 0.6905, 0.4797, 0.7], ["O", 0.4774, 0.5032, 0.8065], ["O", 0.2636, 0.0613, 0.7007], ["O", 0.8374, 0.1447, 0.7157], ["O", 0.8311, 0.155, 0.6152], ["Si", 0.8764, 0.045, 0.6957], ["Zr", 0.1423, 0.495, 0.7873], ["Si", 0.4801, 0.1624, 0.953], ["O", 0.4784, 0.5, 0.9649], ["Si", 0.8374, 0.0205, 0.6294], ["O", 0.8181, 0.7945, 0.7643], ["Si", 0.8435, 0.7861, 0.7311], ["Zr", 0.4315, 0.2799, 0.8847], ["O", 0.3403, 0.1581, 0.9668], ["O", 0.4929, 0.1801, 0.6673], ["O", 0.1971, 0.3232, 0.805], ["O", 0.0669, 0.9972, 0.8117], ["O", 0.56, 0.1081, 0.807], ["O", 0.2754, 0.6341, 0.8728]]}, "structure_after_r2scan": {"lattice_angstrom": [[9.228, 5.328, 0.0], [-9.228, 5.328, 0.0], [0.0, 0.0, 47.135]], "sites_fractional": [["Si", 0.0066, 0.5024, 0.582], ["Si", 0.1714, 0.8332, 0.5823], ["Si", 0.0004, 0.0022, 0.5817], ["Si", 0.1654, 0.3348, 0.5826], ["Si", 0.3385, 0.6669, 0.5783], ["Si", 0.3345, 0.1695, 0.5817], ["Si", 0.504, 0.5013, 0.5824], ["Si", 0.6708, 0.8351, 0.5799], ["Si", 0.5019, 0.9997, 0.5813], ["Si", 0.6649, 0.334, 0.5828], ["Si", 0.8337, 0.6665, 0.5818], ["Si", 0.833, 0.1669, 0.5803], ["C", 0.1692, 0.6678, 0.5674], ["C", 0.3351, 0.0017, 0.5687], ["C", 0.1664, 0.1684, 0.5691], ["C", 0.3345, 0.4968, 0.5683], ["C", 0.5053, 0.8361, 0.567], ["C", 0.5011, 0.3349, 0.5679], ["C", 0.668, 0.6677, 0.568], ["C", 0.8354, 0.0016, 0.5669], ["C", 0.6672, 0.1682, 0.5688], ["C", 0.8365, 0.5002, 0.5697], ["C", 0.0033, 0.8351, 0.5697], ["C", 0.0001, 0.3337, 0.5683], ["Si", 0.1664, 0.6668, 0.5278], ["Si", 0.3336, 0.0003, 0.5284], ["Si", 0.1665, 0.1672, 0.5285], ["Si", 0.3334, 0.4983, 0.5281], ["Si", 0.5014, 0.8342, 0.5275], ["Si", 0.5002, 0.3337, 0.5283], ["Si", 0.6663, 0.6664, 0.528], ["Si", 0.8336, 0.0002, 0.5275], ["Si", 0.6663, 0.167, 0.5283], ["Si", 0.8338, 0.4997, 0.5288], ["Si", 0.0009, 0.8338, 0.5287], ["Si", 0.0, 0.3334, 0.5281], ["C", 0.1667, 0.5, 0.5147], ["C", 0.3333, 0.8333, 0.5147], ["C", 0.1667, 1.0, 0.5147], ["C", 0.3333, 0.3333, 0.5147], ["C", 0.5, 0.6667, 0.5147], ["C", 0.5, 0.1667, 0.5147], ["C", 0.6667, 0.5, 0.5147], ["C", 0.8333, 0.8333, 0.5147], ["C", 0.6667, 1.0, 0.5147], ["C", 0.8333, 0.3333, 0.5147], ["C", 0.0, 0.6667, 0.5147], ["C", 0.0, 0.1667, 0.5147], ["Si", 0.1667, 0.5, 0.4746], ["Si", 0.3333, 0.8333, 0.4746], ["Si", 0.1667, 1.0, 0.4746], ["Si", 0.3333, 0.3333, 0.4746], ["Si", 0.5, 0.6667, 0.4746], ["Si", 0.5, 0.1667, 0.4746], ["Si", 0.6667, 0.5, 0.4746], ["Si", 0.8333, 0.8333, 0.4746], ["Si", 0.6667, 1.0, 0.4746], ["Si", 0.8333, 0.3333, 0.4746], ["Si", 0.0, 0.6667, 0.4746], ["Si", 0.0, 0.1667, 0.4746], ["C", 0.1667, 0.6667, 0.4612], ["C", 0.3333, 0.0, 0.4612], ["C", 0.1667, 0.1667, 0.4612], ["C", 0.3333, 0.5, 0.4612], ["C", 0.5, 0.8333, 0.4612], ["C", 0.5, 0.3333, 0.4612], ["C", 0.6667, 0.6667, 0.4612], ["C", 0.8333, 0.0, 0.4612], ["C", 0.6667, 0.1667, 0.4612], ["C", 0.8333, 0.5, 0.4612], ["C", 0.0, 0.8333, 0.4612], ["C", 0.0, 0.3333, 0.4612], ["Si", 0.1667, 0.6667, 0.4211], ["Si", 0.3333, 0.0, 0.4211], ["Si", 0.1667, 0.1667, 0.4211], ["Si", 0.3333, 0.5, 0.4211], ["Si", 0.5, 0.8333, 0.4211], ["Si", 0.5, 0.3333, 0.4211], ["Si", 0.6667, 0.6667, 0.4211], ["Si", 0.8333, 0.0, 0.4211], ["Si", 0.6667, 0.1667, 0.4211], ["Si", 0.8333, 0.5, 0.4211], ["Si", 0.0, 0.8333, 0.4211], ["Si", 0.0, 0.3333, 0.4211], ["C", 1.0, 0.5, 0.4079], ["C", 0.1667, 0.8333, 0.4079], ["C", 0.0, 0.0, 0.4079], ["C", 0.1667, 0.3333, 0.4079], ["C", 0.3333, 0.6667, 0.4079], ["C", 0.3333, 0.1667, 0.4079], ["C", 0.5, 0.5, 0.4079], ["C", 0.6667, 0.8333, 0.4079], ["C", 0.5, 1.0, 0.4079], ["C", 0.6667, 0.3333, 0.4079], ["C", 0.8333, 0.6667, 0.4079], ["C", 0.8333, 0.1667, 0.4079], ["Si", 1.0, 0.5, 0.3677], ["Si", 0.1667, 0.8333, 0.3677], ["Si", 0.0, 0.0, 0.3677], ["Si", 0.1667, 0.3333, 0.3677], ["Si", 0.3333, 0.6667, 0.3677], ["Si", 0.3333, 0.1667, 0.3677], ["Si", 0.5, 0.5, 0.3677], ["Si", 0.6667, 0.8333, 0.3677], ["Si", 0.5, 1.0, 0.3677], ["Si", 0.6667, 0.3333, 0.3677], ["Si", 0.8333, 0.6667, 0.3677], ["Si", 0.8333, 0.1667, 0.3677], ["C", 0.1667, 0.6667, 0.3543], ["C", 0.3333, 0.0, 0.3543], ["C", 0.1667, 0.1667, 0.3543], ["C", 0.3333, 0.5, 0.3543], ["C", 0.5, 0.8333, 0.3543], ["C", 0.5, 0.3333, 0.3543], ["C", 0.6667, 0.6667, 0.3543], ["C", 0.8333, 0.0, 0.3543], ["C", 0.6667, 0.1667, 0.3543], ["C", 0.8333, 0.5, 0.3543], ["C", 0.0, 0.8333, 0.3543], ["C", 0.0, 0.3333, 0.3543], ["H", 0.1667, 0.6667, 0.3316], ["H", 0.3333, 0.0, 0.3316], ["H", 0.1667, 0.1667, 0.3316], ["H", 0.3333, 0.5, 0.3316], ["H", 0.5, 0.8333, 0.3316], ["H", 0.5, 0.3333, 0.3316], ["H", 0.6667, 0.6667, 0.3316], ["H", 0.8333, 0.0, 0.3316], ["H", 0.6667, 0.1667, 0.3316], ["H", 0.8333, 0.5, 0.3316], ["H", 0.0, 0.8333, 0.3316], ["H", 0.0, 0.3333, 0.3316], ["Si", 0.0043, 0.503, 0.9988], ["Si", 0.1652, 0.8307, 0.0008], ["Si", 0.9916, 0.9939, 0.9985], ["Si", 0.1687, 0.3322, 0.9986], ["Si", 0.3311, 0.6665, 0.002], ["Si", 0.3283, 0.162, 0.0017], ["Si", 0.4936, 0.4979, 0.9989], ["Si", 0.6645, 0.8324, 0.0009], ["Si", 0.4989, 0.0011, 0.0011], ["Si", 0.6605, 0.3283, 1.0], ["Si", 0.829, 0.6664, 0.9989], ["Si", 0.8327, 0.1686, 0.9997], ["C", 0.1646, 0.6659, 0.015], ["C", 0.3308, 0.9974, 0.0142], ["C", 0.1607, 0.1618, 0.0121], ["C", 0.331, 0.499, 0.0135], ["C", 0.4993, 0.8343, 0.0132], ["C", 0.4964, 0.3326, 0.0132], ["C", 0.6622, 0.663, 0.0131], ["C", 0.8314, 0.0008, 0.0133], ["C", 0.6659, 0.1667, 0.014], ["C", 0.8313, 0.4981, 0.0105], ["C", 0.9976, 0.8313, 0.0127], ["C", 0.0022, 0.3347, 0.0119], ["Si", 0.1659, 0.6661, 0.054], ["Si", 0.3327, 0.9992, 0.0539], ["Si", 0.1647, 0.1653, 0.053], ["Si", 0.3327, 0.4995, 0.0534], ["Si", 0.5003, 0.8339, 0.0536], ["Si", 0.4996, 0.3337, 0.0533], ["Si", 0.6655, 0.6654, 0.0532], ["Si", 0.8334, 0.0005, 0.0532], ["Si", 0.6666, 0.1666, 0.0536], ["Si", 0.8331, 0.4997, 0.0525], ["Si", 0.9995, 0.8331, 0.053], ["Si", 0.0011, 0.334, 0.0527], ["C", 0.1667, 0.5, 0.0667], ["C", 0.3333, 0.8333, 0.0667], ["C", 0.1667, 1.0, 0.0667], ["C", 0.3333, 0.3333, 0.0667], ["C", 0.5, 0.6667, 0.0667], ["C", 0.5, 0.1667, 0.0667], ["C", 0.6667, 0.5, 0.0667], ["C", 0.8333, 0.8333, 0.0667], ["C", 0.6667, 1.0, 0.0667], ["C", 0.8333, 0.3333, 0.0667], ["C", 0.0, 0.6667, 0.0667], ["C", 0.0, 0.1667, 0.0667], ["Si", 0.1667, 0.5, 0.1068], ["Si", 0.3333, 0.8333, 0.1068], ["Si", 0.1667, 1.0, 0.1068], ["Si", 0.3333, 0.3333, 0.1068], ["Si", 0.5, 0.6667, 0.1068], ["Si", 0.5, 0.1667, 0.1068], ["Si", 0.6667, 0.5, 0.1068], ["Si", 0.8333, 0.8333, 0.1068], ["Si", 0.6667, 1.0, 0.1068], ["Si", 0.8333, 0.3333, 0.1068], ["Si", 0.0, 0.6667, 0.1068], ["Si", 0.0, 0.1667, 0.1068], ["C", 0.1667, 0.6667, 0.1202], ["C", 0.3333, 0.0, 0.1202], ["C", 0.1667, 0.1667, 0.1202], ["C", 0.3333, 0.5, 0.1202], ["C", 0.5, 0.8333, 0.1202], ["C", 0.5, 0.3333, 0.1202], ["C", 0.6667, 0.6667, 0.1202], ["C", 0.8333, 0.0, 0.1202], ["C", 0.6667, 0.1667, 0.1202], ["C", 0.8333, 0.5, 0.1202], ["C", 0.0, 0.8333, 0.1202], ["C", 0.0, 0.3333, 0.1202], ["Si", 0.1667, 0.6667, 0.1603], ["Si", 0.3333, 0.0, 0.1603], ["Si", 0.1667, 0.1667, 0.1603], ["Si", 0.3333, 0.5, 0.1603], ["Si", 0.5, 0.8333, 0.1603], ["Si", 0.5, 0.3333, 0.1603], ["Si", 0.6667, 0.6667, 0.1603], ["Si", 0.8333, 0.0, 0.1603], ["Si", 0.6667, 0.1667, 0.1603], ["Si", 0.8333, 0.5, 0.1603], ["Si", 0.0, 0.8333, 0.1603], ["Si", 0.0, 0.3333, 0.1603], ["C", 1.0, 0.5, 0.1735], ["C", 0.1667, 0.8333, 0.1735], ["C", 0.0, 0.0, 0.1735], ["C", 0.1667, 0.3333, 0.1735], ["C", 0.3333, 0.6667, 0.1735], ["C", 0.3333, 0.1667, 0.1735], ["C", 0.5, 0.5, 0.1735], ["C", 0.6667, 0.8333, 0.1735], ["C", 0.5, 1.0, 0.1735], ["C", 0.6667, 0.3333, 0.1735], ["C", 0.8333, 0.6667, 0.1735], ["C", 0.8333, 0.1667, 0.1735], ["Si", 1.0, 0.5, 0.2137], ["Si", 0.1667, 0.8333, 0.2137], ["Si", 0.0, 0.0, 0.2137], ["Si", 0.1667, 0.3333, 0.2137], ["Si", 0.3333, 0.6667, 0.2137], ["Si", 0.3333, 0.1667, 0.2137], ["Si", 0.5, 0.5, 0.2137], ["Si", 0.6667, 0.8333, 0.2137], ["Si", 0.5, 1.0, 0.2137], ["Si", 0.6667, 0.3333, 0.2137], ["Si", 0.8333, 0.6667, 0.2137], ["Si", 0.8333, 0.1667, 0.2137], ["C", 0.1667, 0.6667, 0.2271], ["C", 0.3333, 0.0, 0.2271], ["C", 0.1667, 0.1667, 0.2271], ["C", 0.3333, 0.5, 0.2271], ["C", 0.5, 0.8333, 0.2271], ["C", 0.5, 0.3333, 0.2271], ["C", 0.6667, 0.6667, 0.2271], ["C", 0.8333, 0.0, 0.2271], ["C", 0.6667, 0.1667, 0.2271], ["C", 0.8333, 0.5, 0.2271], ["C", 0.0, 0.8333, 0.2271], ["C", 0.0, 0.3333, 0.2271], ["H", 0.1667, 0.6667, 0.2498], ["H", 0.3333, 0.0, 0.2498], ["H", 0.1667, 0.1667, 0.2498], ["H", 0.3333, 0.5, 0.2498], ["H", 0.5, 0.8333, 0.2498], ["H", 0.5, 0.3333, 0.2498], ["H", 0.6667, 0.6667, 0.2498], ["H", 0.8333, 0.0, 0.2498], ["H", 0.6667, 0.1667, 0.2498], ["H", 0.8333, 0.5, 0.2498], ["H", 0.0, 0.8333, 0.2498], ["H", 0.0, 0.3333, 0.2498], ["O", 0.1208, 0.6976, 0.8358], ["Zr", 0.4877, 0.3207, 0.6419], ["Zr", 0.8701, 0.5063, 0.8153], ["O", 0.6213, 0.7695, 0.8142], ["Zr", 0.7196, 0.6915, 0.648], ["O", 0.4954, 0.9795, 0.616], ["O", 0.4785, 0.1844, 0.7636], ["O", 0.2247, 0.7006, 0.9198], ["O", 0.6081, 0.319, 0.8701], ["O", 0.5071, 0.0661, 0.7166], ["O", 0.1504, 0.3412, 0.6178], ["Si", 0.9723, 0.4519, 0.6908], ["O", 0.6479, 0.5011, 0.6707], ["O", 0.6693, 0.3636, 0.8014], ["Zr", 0.2199, 0.2082, 0.7159], ["Si", 0.5297, 0.2029, 0.7967], ["Si", 0.741, 0.2848, 0.8693], ["O", 0.8071, 0.4169, 0.6941], ["O", 0.8321, 0.1819, 0.9655], ["Zr", 0.0039, 0.0606, 0.7835], ["O", 0.682, 0.1196, 0.8588], ["O", 0.8126, 0.3096, 0.901], ["O", 0.53, 0.6761, 0.6624], ["O", 0.3585, 0.3026, 0.9206], ["O", 0.2938, 0.0331, 0.8725], ["Si", 0.3793, 0.5457, 0.6747], ["O", 0.9856, 0.479, 0.787], ["O", 0.3205, 0.6743, 0.9676], ["O", 0.708, 0.0065, 0.9135], ["O", 0.2484, 0.5532, 0.6566], ["O", 0.353, 0.6728, 0.6122], ["O", 0.8128, 0.8751, 0.7113], ["O", 0.9881, 0.3625, 0.6639], ["Si", 0.2583, 0.6661, 0.8404], ["O", 0.6748, 0.8295, 0.9664], ["O", 0.9786, 0.0093, 0.6167], ["O", 0.82, 0.6846, 0.9643], ["O", 0.7117, 0.8677, 0.8664], ["O", 0.0132, 0.8075, 0.7263], ["O", 0.8082, 0.9865, 0.6622], ["Si", 0.8103, 0.8229, 0.9513], ["O", 0.3824, 0.1781, 0.8133], ["Zr", 0.347, 0.8143, 0.6371], ["Si", 0.3231, 0.642, 0.9036], ["Si", 0.4056, 0.0473, 0.6896], ["O", 0.3537, 0.3805, 0.6754], ["O", 0.1918, 0.3305, 0.9641], ["O", 0.4033, 0.8247, 0.8376], ["Zr", 0.7197, 0.1719, 0.9311], ["O", 0.0714, 0.624, 0.6868], ["O", 0.4986, 0.0239, 0.966], ["O", 0.3262, 0.3077, 0.8528], ["Zr", 0.1583, 0.9032, 0.8441], ["O", 0.9143, 0.7821, 0.6683], ["O", 0.7491, 0.6075, 0.7233], ["Si", 0.3313, 0.4038, 0.9422], ["O", 0.3245, 0.8818, 0.6772], ["O", 0.3647, 0.5993, 0.7061], ["O", 0.7401, 0.2592, 0.7461], ["O", 0.7712, 0.8041, 0.918], ["Si", 0.3323, 0.3025, 0.8186], ["O", 0.2696, 0.6002, 0.7586], ["Si", 0.8784, 0.2443, 0.7367], ["Zr", 0.6177, 0.9638, 0.8299], ["O", 0.8228, 0.6673, 0.6159], ["O", 0.5627, 0.3355, 0.7184], ["O", 0.1903, 0.8257, 0.6172], ["O", 0.3341, 0.1816, 0.6161], ["O", 0.4968, 0.7501, 0.9032], ["O", 0.2979, 0.5027, 0.9212], ["O", 0.0018, 0.3893, 0.7203], ["Zr", 0.0869, 0.8166, 0.6885], ["O", 0.2834, 0.3824, 0.7415], ["O", 0.9793, 0.8414, 0.8635], ["O", 0.0342, 0.5059, 0.6167], ["O", 0.8669, 0.3989, 0.8484], ["O", 0.5298, 0.6318, 0.7519], ["O", 0.6457, 0.3295, 0.617], ["Si", 0.6703, 0.8538, 0.8998], ["O", 0.6985, 0.8541, 0.6159], ["O", 0.045, 0.128, 0.6923], ["O", 0.0356, 0.5329, 0.9641], ["O", 0.959, 0.9652, 0.9638], ["Si", 0.1838, 0.6793, 0.9529], ["O", 0.841, 0.0176, 0.8145], ["Zr", 0.6207, 0.6301, 0.7887], ["O", 0.9594, 0.2227, 0.764], ["Si", 0.3692, 0.5602, 0.7389], ["O", 0.6302, 0.2983, 0.9648], ["O", 0.5196, 0.5048, 0.6173], ["O", 0.5096, 0.1532, 0.9202], ["Si", 0.1051, 0.4369, 0.6381], ["O", 0.2367, 0.542, 0.8184], ["Si", 0.5772, 0.2104, 0.7362], ["Zr", 0.8404, 0.8461, 0.8355], ["O", 0.1126, 0.0864, 0.7478], ["O", 0.7996, 0.6573, 0.8152], ["O", 0.173, 0.8161, 0.966], ["Si", 0.6957, 0.4722, 0.7018], ["O", 0.4509, 0.451, 0.8035], ["O", 0.2588, 0.0486, 0.6997], ["O", 0.8125, 0.1141, 0.7134], ["O", 0.8288, 0.1475, 0.6155], ["Si", 0.8721, 0.027, 0.695], ["Zr", 0.1445, 0.4367, 0.7832], ["Si", 0.4746, 0.1566, 0.9528], ["O", 0.472, 0.4876, 0.9641], ["Si", 0.8356, 0.0113, 0.6285], ["O", 0.8312, 0.815, 0.7653], ["Si", 0.851, 0.7789, 0.7327], ["Zr", 0.4069, 0.2361, 0.8838], ["O", 0.3357, 0.1522, 0.9668], ["O", 0.4893, 0.1691, 0.6666], ["O", 0.1755, 0.2546, 0.8019], ["O", 0.0525, 0.9512, 0.8131], ["O", 0.568, 0.0779, 0.8038], ["O", 0.2581, 0.6054, 0.8721]]}, "definitions": "The barrier for holes is the channel's valence edge less the insulator's, and that for electrons is the insulator's conduction edge less the channel's. By our own rule, the glass's valence edge passes over one filled level for every 20 anions, which in oxides usually puts it 0.2 to 0.7 eV under the highest, and with nitrogen can put it further. Its conduction edge passes over up to as many empty levels that are spread over fewer than ten atoms.", "run_times": ["r²SCAN and HSE06 on the channel's crystal (8 atoms): 8 s on 16 vCPUs (Intel Xeon).", "melt, quench and vibrations of the glass with PET-MAD, 6 runs (105 atoms): 914 to 1,838 s each on 4 vCPUs (AMD EPYC, Intel Xeon).", "r²SCAN relaxation of the glass in the DFT code, 6 runs (105 atoms): 167 to 313 s each on 16 vCPUs (AMD EPYC).", "levels of the glass in the DFT code, once with HSE06 and twice with dielectric-dependent PBE0, 6 runs (105 atoms): 193 to 270 s each on 16 vCPUs (AMD EPYC).", "melt and quench of the insulator on the channel with PET-MAD, 10 runs (285 atoms): 733 to 1,445 s each on 16 vCPUs (AMD EPYC, Intel Xeon).", "r²SCAN relaxation of the stack in the DFT code, 10 runs (381 atoms): 179 to 457 s each on 16 vCPUs (AMD EPYC, Intel Xeon)."]}